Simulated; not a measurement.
{"formula": "Sr4BiAs2", "space_group": "I-42d", "property": "relaxed structure and formation energy", "method": {"name": "r²SCAN+rVV10", "program": "our DFT code"}, "notes": ["A learned potential took the relaxation's first steps, and DFT finished it. No distortion of lower symmetry was looked for, except any that an order of spins or orbitals brings, so the crystal may be unstable against one.", "The hull is built from a list of measured and predicted phases of these elements, in the same method. Most of those were relaxed by a learned potential and then loosely by DFT, which in a few left the potential's cell as it was.", "Without spin–orbit coupling, which lowers free atoms of Tl, Pb, Bi and Po, the cohesive energy is too high.", "The states at the Fermi level are averaged over about 0.1 eV.", "The formation energy is relative to fcc Sr (ferromagnetic in r²SCAN+rVV10, unlike the real metal; the moments lower that metal by about 8 meV per Sr atom), rhombohedral Bi and grey As.", "Our list of phases has no other structure of this formula, so none was compared."], "caution": "Some of these results are doubtful; see the notes after them.", "values": {"formation_energy_eV_per_atom": -1.223, "energy_above_hull_meV_per_atom": 62, "cohesive_energy_eV_per_atom": 3.57, "band_gap_eV": 0.0, "states_at_fermi_level_per_eV_per_atom": 0.81, "unenhanced_sommerfeld_coefficient_mJ_per_K2_per_mol_of_atoms": 1.91, "density_g_per_cm3": 5.24, "volume_Å3_per_atom": 32.11, "magnetic_order": "none", "formation_energy_with_spin_orbit_eV_per_atom": -1.236, "band_gap_with_spin_orbit_eV": 0.0, "states_at_fermi_level_with_spin_orbit_per_eV_per_atom": 0.63, "dimensions_of_bonding": 3, "is_polar": false, "nearest_neighbours_Å": {"Sr–As": 3.12, "Sr–Bi": 3.3}, "neighbours": {"Sr": "4 As at 3.12 to 3.50 Å and 2 Bi at 3.30 and 3.51 Å", "Bi": "8 Sr (4 at 3.30 and 4 at 3.51 Å)", "As": "8 Sr at 3.12 to 3.50 Å"}, "shortest_distances_of_other_pairs_Å": {"Sr–Sr": 3.63}, "lowest_mixture_of_other_formulas": [{"formula": "Sr4As3", "space_group": "Pbam", "share_of_atoms": 0.667, "formation_energy_eV_per_atom": -1.366, "structure_is_from": "the Materials Project"}, {"formula": "Sr4Bi3", "space_group": "Pbam", "share_of_atoms": 0.333, "formation_energy_eV_per_atom": -1.121, "structure_is_by_analogy": true}], "energy_above_that_mixture_meV_per_atom": 62}, "structure": {"cell": {"a": 9.688, "c": 9.58}, "sites": [["Sr", "16e", 0.0731, 0.1732, 0.3134], ["Bi", "4a", 0, 0, 0], ["As", "8d", 0.3734, 0.25, 0.125]], "relaxed_in": "r²SCAN+rVV10", "before_relaxation": {"source": "a calculated one from the Alexandria database", "space_group": "I-42d", "cell": {"a": 9.8, "c": 9.662}, "sites": [["Sr", "16e", 0.0717, 0.1741, 0.3148], ["Bi", "4a", 0, 0, 0], ["As", "8d", 0.3739, 0.25, 0.125]]}}, "notes_on_the_results": {"notes": ["The values with spin–orbit coupling rest on a further run, with no atom moved. All the others leave it out. In our tests on six compounds, our DFT code and VASP differed by 0.01 eV per atom on average in the coupling's effect on the formation energy. The coupling's change in the states at the Fermi level is only rough, above all near a band's edge, since its tetrahedra aren't corrected for the bands' curvature.", "Through its 4 As, Sr shares a face with 1 Sr, edges with 5 Sr, and corners with 15 Sr (Sr–As–Sr 68 to 164°). That count leaves out Bi.", "The Sr₄Bi₃ in the mixture lies 22 meV per atom below a measured form, which is in space group I-43d (COD 4344124).", "No lower state came from starting with parallel or opposed spins.", "Spin–orbit coupling's change in the states at the Fermi level is so large that it may come from a sharp peak in the density of states, and is then unreliable."], "on_the_method": {"known_error": "On compounds with a large volume per atom in our tests, it missed measured formation enthalpies by 0.06 eV per atom and volumes by 1.7% on average. Its competing phases and elements may have used any of our builds. Put on one zero, their energies agreed within 0.13 meV per atom in nine of ten, but about one magnetic run in fifty ended in another state."}}, "run_times": {"relaxation_and_ground_state": ["The learned potential PET-MAD, first guess at the structure, which DFT may not use (14 atoms): 11 s on 4 vCPUs (Intel Xeon).", "Our DFT code, r²SCAN+rVV10 single point, 3 runs (14 atoms): from 16 s (72 k-points, light settings) to 27 s (3×3×3 k-mesh, spin-polarised) on 4 vCPUs (AMD EPYC), summing to 65 s.", "Our DFT code, r²SCAN+rVV10 single point, 5 runs: from 10 s (14 atoms, 192 k-points) to 35 s (28 atoms, 64 k-points, spin-polarised, light settings) on 16 vCPUs, summing to 88 s.", "Our DFT code, r²SCAN+rVV10 relaxation (14 atoms, 5×5×5 k-mesh, 5 steps): 15 s on 16 vCPUs (AMD EPYC).", "Our DFT code, r²SCAN+rVV10 single point with band energies (14 atoms, 5×5×5 k-mesh, bands at 59 k-points): 20 s on 16 vCPUs (AMD EPYC).", "Our DFT code, r²SCAN+rVV10 single point with density of states (14 atoms, 45 k-points, 360-point k-mesh for the density of states): 15 s on 16 vCPUs (AMD EPYC).", "Our DFT code, r²SCAN+rVV10+SOC single point with density of states (14 atoms, 45 k-points, 360-point k-mesh for the density of states): 72 s on 16 vCPUs (AMD EPYC).", "Together these used 61 vCPU-minutes."]}}